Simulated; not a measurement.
{"formula": "V2Ru", "space_group": "Cmcm", "property": "Bader charges", "method": {"name": "r²SCAN, with Bader's analysis of the density", "program": "our DFT code", "known_error": "In our tests on over 100 crystals, our DFT code's and VASP's mean charges of an element differed by 0.01 e in the median, and by about 0.3 e at most, in perchlorates, where our DFT code's match a calculation with all the electrons."}, "notes": ["Sites are numbered by element in the order of the structure's list, and are given only where an element's atoms differ by 0.05 e or more.", "A Bader charge is not an oxidation state: in a salt it's usually smaller, and in an alloy it also counts how the atoms share the space.", "Our own script averages the atoms' charges, and gives any maximum of the density on a bond between two like atoms of a non-metal or metalloid to those atoms.", "Electrons between the atoms, as in an electride, count as an atom's unless the density has a maximum there."], "caution": "The crystal's structure or ground state is in some doubt; see the notes after the results.", "values": {"mean_charges_e": {"V": 0.66, "Ru": -1.31}, "charges_of_unlike_sites_e": {"V1": 0.8, "V2": 0.51}, "mean_basin_volumes_Å3": {"V": 10.7, "Ru": 18.1}}, "structure": {"cell": {"a": 2.962, "b": 12.651, "c": 4.227}, "sites": [["V", "4c", 0, 0.0865, 0.25], ["V", "4c", 0, 0.7499, 0.25], ["Ru", "4c", 0, 0.4176, 0.25]], "relaxed_in": "r²SCAN", "starting_structure": "a calculated one from the Alexandria database"}, "ground_state": {"method": "r²SCAN", "program": "our DFT code", "energy_above_hull_meV_per_atom": 11, "magnetic_order": "none"}, "notes_on_the_results": {"notes": ["The remaining notes are on the crystal's structure and ground state.", "The crystal lies 11 meV per atom above another structure of this formula, one from OQMD in space group I4/mmm."]}, "run_times": {"this_property": ["Our DFT code, r²SCAN single point with Bader charges (6 atoms, 1,120 k-points): 32 s on 4 vCPUs (Intel Xeon)."]}}